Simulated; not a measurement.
{"formula": "ZrZn11Al", "space_group": "C2/m", "property": "optical response and colour of a metal", "method": {"name": "r²SCAN", "program": "dft", "known_error": "In our tests on 21 metals, its reflectance near 633 nm missed the measured one by 4 percentage points in the median, but by 19 to 28 in copper, TiN and AuAl₂, and in an earlier test by 38 in VN."}, "notes": ["The spectrum is that of independent particles, without local fields or spin–orbit coupling. The free electrons' damping isn't calculated, but taken as 0.1 eV. The transitions between bands are smeared by 0.1 eV, and their lifetimes, which would smooth peaks and dips, are left out.", "A reflectance is a flat surface's at normal incidence, and the colour is that of its mirror reflection in daylight. They and ε are means over polarisations. The film is free-standing and has that mean ε, and the sunlight is AM1.5G. The sphere is far smaller than the wavelength, and a value for a range is a mean over photon energy.", "The lowest plasmon is taken as the first energy at which ε₁ rises through zero with an ε₂ under 2, or under 5 if that zero is sharp. The strongest peak of energy loss can lie far higher. Over 8 eV ε₁ often grazes zero, so the plasmon can be many eV wide, and another zero could have counted. Its energy hasn't been tested against measurement."], "values": {"unscreened_plasma_energy_of_free_electrons_eV": 4.9, "least_unscreened_plasma_energy_over_polarisations_eV": 4.64, "polarisation_of_plasmon_and_onset": "in the direction in which the crystal conducts best", "lowest_plasmon_eV": 13.44, "interband_onset_eV": null, "reflectance_percent": {"450 nm": 67, "550 nm": 62, "633 nm": 60, "650 nm": 59}, "permittivity_at_633_nm": {"ε1": 10, "ε2": 36}, "interband_ε2": {"0.5 eV": 45, "0.75 eV": 29, "1 eV": 31, "1.25 eV": 32, "1.5 eV": 33, "2 eV": 36, "3 eV": 30, "5 eV": 5.2}, "colour_CIELAB": {"L*": 83, "a*": 0, "b*": -4, "C*": 4}, "sunlight_absorbed_by_an_opaque_piece_percent": 37, "daylight_through_a_10_nm_film_percent": 10, "width_of_hyperbolic_range_eV": 0.0, "absorption_of_a_small_sphere_in_water_um2_per_um3": {"400 to 700 nm": 7.0, "700 to 1350 nm": 3.6}, "mean_interband_ε2_from_800_to_2500_nm": 32}, "structure": {"cell": {"a": 5.204, "b": 12.156, "c": 6.573, "beta": 112.9}, "sites": [["Zr", "2a", 0, 0, 0], ["Zn", "2d", 0, 0.5, 0.5], ["Zn", "4e", 0.25, 0.25, 0], ["Zn", "8j", 0.1029, 0.3928, 0.2119], ["Zn", "8j", 0.1767, 0.1768, 0.3513], ["Al", "2c", 0, 0, 0.5]], "relaxed_in": "r²SCAN", "starting_structure": "a calculated one from the Alexandria database"}, "ground_state": {"method": "r²SCAN", "program": "dft", "energy_above_hull_meV_per_atom": 20, "magnetic_order": "none"}, "notes_on_the_results": {"notes": ["The free electrons' plasma energy is 4.90 eV (5.3 at 6° from a, 4.7 along b and 4.6 nearly perpendicular to the ab plane). The plasmon is given for light polarised in the direction in which the crystal conducts best. That polarisation's ε₁ first rises through zero at 0.82 eV, but with an ε₂ of 47 that is too damped to count as a plasmon. The lowest zero that is sharp, or has little loss, is the plasmon at 13.44 eV.", "Up to 8 eV, the mean ε₂ of the transitions between bands has a local peak of 39 at 2.3 eV. For light polarised in the direction in which the crystal conducts best, the ε₂ of the transitions between bands is already over 1 at 0.3 eV, the lowest energy that is looked at, so no onset is given. A clear window, in which it stays under 1 just above the plasmon, is looked for only where the plasmon lies under 5 eV.", "The absorption of a small sphere of it in water has no strong, clear peak between 0.5 and 5 eV, but rises to 44 μm² per μm³ by 5 eV. The sphere's plasmon needs ε₁ near −3.5 and a small ε₂.", "From 0.97 eV to 1.25 eV, ε₁ is negative for one polarisation and positive for another, and that is the widest of several such stretches. But to count as hyperbolic it has to be larger in size than ε₂ in both, and no such range is 0.05 eV wide. Within that stretch it comes nearest at 1.08 eV, where ε is −3.5 + 45i at 4° from a and 14 + 27i nearly perpendicular to the ab plane."]}, "run_times": {"this_property": ["r²SCAN single point with independent-particle optics (13 atoms, 375 k-points, 139 bands, k·p interpolation between the k-points): 63 s on 16 vCPUs (AMD EPYC)."]}}